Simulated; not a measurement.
{"material": "amorphous SiO₂/largely crystalline HfO₂ with an oxide layer of 50% La and 50% Lu, at 10.9×10¹⁴ cations/cm²", "family": "thinner and thicker dipole layers between amorphous silica and largely crystalline hafnia", "design": {"dopant": "La", "codopant": "Lu", "share": 50, "cations": 12}, "added_cations_1e14_per_cm2": {"La": 5.44, "Lu": 5.44}, "method": "Learned potentials made this structure. NEP89 quenched the two films, and PET-MAD relaxed them, and then, with every mass set to 25 u, melted the middle of the stack at 5000 K, held it at 3200 K for 4.5 ps, cooled it to 1400 K in 9 ps and then to 100 K, and relaxed it. r²SCAN at 500 eV (PAW, Γ point, dipole correction) then relaxed it for up to 12 steps, towards 0.12 eV/Å. Atoms tagged 0 stayed where the potentials put them, and those tagged 2 moved as one body. The undoped stacks' and crystalline oxides' values were calculated beforehand in the DFT code, with the same PAW files. A threshold shift is the vacuum step of a blank, which is the same stack with a layer of HfO₂, less this stack's. The blank's layer has as many cations as this one. What HSE06 adds to the blank is taken from a blank with eight. No cell was tested for whether bonds still join the silica to the hafnia.", "check_against_measurements": "At this dose the method failed its check. With La, Al and Y, mean shifts from the blank were 0.37 V off, where predicting no shift gives 0.29, though the three came out in the measured order. From the stack with no layer, which wasn't the check's zero, they were 0.20 V off. The measured values were interpolated or scaled from other doses, and the other elements and quantities are unchecked at this one. Measured with La alone, in other stacks: −55 mV for each 10¹⁴/cm² (Suarez-Segovia et al., IEEE Electron Device Letters), and −0.35 V from a cap of unknown dose (Sato et al., VLSI Symposium 2008). No measured shift was compared for Lu.", "limits": "There is no silicon channel, gate metal or fixed charge, and the layer was put at the interface by hand. The potentials have no explicit long-range electrostatics. PET-MAD's energies favour large dipoles more than r²SCAN's do, so it probably exaggerates differences between layers. The slab's free faces can set its gap. The melt's height is fixed by an assumed volume for each oxide, which the added thickness mostly repeats.", "note": "This is one small glass. Its step scatters from glass to glass by 0.6 to 1.2 V, depending on the layer, so only the mean of many is a prediction. A state's shares are as the DFT code divides it among the atoms, and another division would give other shares.", "zero_of_the_shifts": "The blank only adds HfO₂ to HfO₂, which should shift nothing, yet its vacuum step lies 0.41 ± 0.05 V from that of the stack with no layer, for an unknown cause. So the zero of these shifts is unsure by about that much, and those from the blank were mostly more negative than the measured ones.", "threshold_shift_of_all_cells_V": {"mean": -0.626, "standard_error": 0.07, "cells": 127, "mean_from_the_stack_with_no_layer": -0.213}, "r2SCAN": {"vacuum_step_hafnia_less_silica_eV": -0.63, "slab_gap_eV": 4.456, "highest_filled_state_shares": {"Si": 0.0, "O": 0.95, "Hf": 0.04, "La": 0.0, "Lu": 0.0}, "lowest_empty_state_shares": {"Si": 0.02, "O": 0.4, "Hf": 0.25, "La": 0.3, "Lu": 0.03}, "threshold_shift_V": -1.093, "largest_force_left_eV_per_angstrom": 0.349, "dopants": {"La": {"effective_coordination_number": 5.76, "oxygen_bond_angstrom": 2.482, "share_of_its_oxygens_on_Si": 0.24, "share_of_its_oxygens_on_Hf": 0.85}, "Lu": {"effective_coordination_number": 5.29, "oxygen_bond_angstrom": 2.208, "share_of_its_oxygens_on_Si": 0.23, "share_of_its_oxygens_on_Hf": 0.77}}, "Si_O_Si_bridges": 41, "oxygens_on_one_Si": 14, "O_O_bonds": 0}, "structure_from_the_learned_potentials": {"cell_angstrom": [10.5, 10.5, 31.0], "elements": "Si Si O O Si O O Si O Si Si Si O O O O Si Si O O O O Si O O O O O Si O Si O O O O O Si O Si O Si O O O O O O O O O Si O Si Si Si Si O Si O O O O O Si Si O O O O O O Si O O O O O O Hf O O O O O Hf O O Hf O Hf O O Hf O O O Hf Hf O Hf Hf O O Hf O O O O Hf Hf O Hf Hf Hf O O O O Hf O O O O O O O Hf O Hf Hf O O Hf O O O O Hf Hf Hf O Hf O O O O O O O La O La O La O Lu O Lu La O Lu O Lu O Lu O O O Lu O O La O La", "tags": "100111101110010111010010101001011010100111000111111010001110000100111010112212212112222221111121121222211212222121211112221111112122212121211122111111111111111111111111111111", "positions_angstrom": [[6.91, 2.33, 15.216], [10.06, 7.42, 6.445], [2.42, 7.739, 7.583], [3.433, 8.255, 10.025], [9.64, 6.965, 15.97], [0.524, 3.393, 9.615], [6.294, 5.432, 10.299], [6.4, 3.985, 6.991], [4.597, 8.02, 12.375], [2.347, 1.895, 12.127], [7.898, 2.749, 11.218], [7.18, 6.887, 6.138], [9.618, 8.591, 7.496], [6.032, 9.914, 10.839], [2.889, 2.609, 8.507], [0.744, 9.666, 10.243], [0.042, 3.708, 11.133], [7.678, 5.111, 9.54], [6.654, 5.325, 6.048], [1.843, 8.516, 12.29], [2.307, 5.9, 5.787], [6.117, 7.909, 5.408], [5.374, 4.454, 11.231], [0.992, 3.598, 6.981], [4.172, 4.106, 10.178], [8.722, 7.001, 5.579], [9.926, 7.831, 11.549], [6.251, 1.048, 8.555], [8.091, 9.01, 7.861], [6.4, 3.178, 11.606], [3.432, 8.661, 8.433], [2.218, 1.185, 10.668], [1.735, 1.068, 13.392], [0.709, 1.144, 8.428], [8.501, 3.888, 10.246], [4.889, 4.062, 7.56], [9.246, 6.401, 11.386], [2.571, 5.163, 8.262], [4.986, 8.916, 6.033], [3.88, 10.203, 12.014], [1.638, 0.256, 9.445], [10.037, 10.132, 12.708], [0.806, 8.001, 5.54], [0.138, 6.085, 7.205], [6.625, 2.439, 6.41], [8.921, 7.854, 14.811], [7.857, 1.263, 10.654], [7.264, 2.6, 16.77], [9.332, 2.813, 12.048], [8.661, 6.352, 9.824], [3.291, 8.708, 11.58], [2.778, 10.134, 8.426], [0.332, 9.127, 11.74], [1.266, 2.675, 8.316], [3.678, 4.028, 8.627], [6.469, 0.862, 6.93], [8.43, 5.863, 16.255], [5.392, 9.548, 12.271], [5.546, 1.424, 15.099], [7.447, 4.266, 8.19], [7.717, 10.283, 6.874], [4.834, 8.659, 7.639], [3.55, 8.438, 5.346], [6.958, 0.231, 9.816], [1.484, 5.181, 7.036], [7.299, 7.582, 7.624], [10.432, 5.27, 11.472], [7.958, 9.561, 9.342], [0.594, 6.484, 15.381], [5.354, 0.035, 6.005], [4.922, 5.028, 12.661], [2.321, 7.546, 5.968], [2.433, 0.776, 22.005], [3.504, 9.675, 20.092], [3.701, 4.292, 25.603], [6.146, 7.787, 25.651], [3.052, 2.532, 19.569], [6.466, 6.035, 23.838], [7.583, 0.787, 24.118], [10.473, 0.052, 20.725], [3.745, 6.032, 23.642], [7.994, 9.554, 19.546], [2.816, 7.537, 16.929], [9.0, 9.534, 23.642], [7.583, 4.286, 24.124], [8.954, 7.787, 25.599], [3.7, 0.788, 25.594], [2.334, 7.784, 24.12], [6.141, 0.782, 25.643], [4.251, 3.628, 14.173], [3.115, 5.255, 14.805], [6.288, 3.746, 14.58], [8.855, 9.546, 21.34], [10.113, 7.824, 20.819], [8.947, 0.789, 25.595], [10.34, 2.555, 18.67], [3.955, 6.062, 17.94], [10.248, 6.034, 25.227], [2.316, 7.904, 22.004], [2.334, 4.286, 24.125], [4.999, 9.533, 25.222], [6.465, 2.537, 23.836], [1.22, 9.535, 23.84], [2.15, 0.73, 15.423], [5.261, 7.778, 15.306], [6.145, 4.282, 25.654], [10.304, 5.3, 20.272], [8.993, 2.54, 23.642], [4.996, 6.033, 25.23], [2.331, 0.787, 24.123], [3.744, 2.543, 23.644], [0.422, 6.99, 19.048], [7.586, 7.784, 24.124], [3.3, 9.218, 18.147], [1.215, 6.034, 23.833], [6.762, 3.463, 19.48], [9.764, 7.792, 17.426], [2.072, 0.269, 17.385], [3.601, 2.456, 21.477], [8.952, 4.292, 25.6], [3.747, 9.532, 23.638], [1.214, 2.535, 23.833], [7.631, 0.538, 21.992], [4.89, 7.785, 18.558], [5.204, 6.948, 21.341], [2.369, 4.15, 21.834], [5.474, 9.897, 15.532], [0.319, 5.261, 17.741], [10.246, 9.534, 25.229], [6.105, 5.294, 20.648], [0.896, 7.783, 25.65], [0.89, 0.787, 25.652], [4.996, 2.535, 25.229], [4.827, 10.276, 17.385], [0.894, 4.283, 25.65], [7.715, 4.539, 21.915], [3.703, 7.786, 25.592], [1.737, 9.585, 21.081], [10.245, 2.536, 25.227], [8.962, 6.172, 21.455], [7.749, 6.203, 19.721], [1.434, 4.718, 16.017], [6.47, 9.534, 23.83], [8.993, 6.037, 23.642], [8.142, 1.647, 14.384], [5.182, 3.825, 21.733], [8.113, 6.11, 12.481], [6.391, 9.723, 13.5], [1.319, 8.892, 19.089], [6.879, 6.177, 14.349], [4.432, 5.034, 19.596], [10.356, 0.346, 18.222], [7.765, 7.863, 22.01], [5.318, 9.367, 21.533], [0.07, 0.413, 15.453], [8.696, 9.899, 14.461], [5.172, 1.204, 21.115], [3.2, 7.511, 14.851], [8.585, 4.107, 18.023], [2.732, 4.338, 17.549], [3.248, 6.067, 21.391], [3.057, 2.55, 15.459], [6.85, 2.452, 21.389], [3.737, 2.556, 12.59], [1.416, 3.948, 19.332], [5.37, 5.05, 17.057], [0.24, 3.38, 15.32], [2.228, 6.27, 19.447], [10.255, 2.007, 13.865], [1.223, 3.125, 12.12], [7.35, 9.688, 16.198], [4.84, 2.899, 17.98], [3.358, 9.704, 14.997], [7.167, 8.103, 18.014]]}, "structure_after_r2SCAN": {"cell_angstrom": [10.5, 10.5, 31.0], "elements": "Si Si O O Si O O Si O Si Si Si O O O O Si Si O O O O Si O O O O O Si O Si O O O O O Si O Si O Si O O O O O O O O O Si O Si Si Si Si O Si O O O O O Si Si O O O O O O Si O O O O O O Hf O O O O O Hf O O Hf O Hf O O Hf O O O Hf Hf O Hf Hf O O Hf O O O O Hf Hf O Hf Hf Hf O O O O Hf O O O O O O O Hf O Hf Hf O O Hf O O O O Hf Hf Hf O Hf O O O O O O O La O La O La O Lu O Lu La O Lu O Lu O Lu O O O Lu O O La O La", "tags": "100111101110010111010010101001011010100111000111111010001110000100111010112212212112222221111121121222211212222121211112221111112122212121211122111111111111111111111111111111", "positions_angstrom": [[7.186, 1.925, 14.915], [10.06, 7.42, 6.445], [2.42, 7.739, 7.583], [3.443, 8.162, 9.97], [10.002, 6.458, 15.834], [0.574, 3.365, 9.639], [6.345, 5.427, 10.281], [6.4, 3.985, 6.991], [4.601, 7.879, 12.269], [2.49, 1.786, 12.085], [7.949, 2.699, 11.181], [7.18, 6.887, 6.138], [9.618, 8.591, 7.496], [6.0, 9.859, 10.738], [2.889, 2.609, 8.507], [0.786, 9.603, 10.17], [0.128, 3.634, 11.172], [7.73, 5.064, 9.545], [6.654, 5.325, 6.048], [1.859, 8.351, 12.193], [2.307, 5.9, 5.787], [6.117, 7.909, 5.408], [5.431, 4.413, 11.19], [0.992, 3.598, 6.981], [4.171, 4.162, 10.172], [8.722, 7.001, 5.579], [9.94, 7.761, 11.471], [6.251, 1.048, 8.555], [8.091, 9.01, 7.861], [6.401, 3.08, 11.362], [3.432, 8.661, 8.433], [2.28, 1.146, 10.609], [1.906, 0.827, 13.264], [0.709, 1.144, 8.428], [8.568, 3.827, 10.21], [4.889, 4.062, 7.56], [9.359, 6.294, 11.297], [2.571, 5.163, 8.262], [4.986, 8.916, 6.033], [3.89, 10.076, 11.938], [1.645, 0.247, 9.421], [10.165, 10.022, 12.628], [0.806, 8.001, 5.54], [0.138, 6.085, 7.205], [6.625, 2.439, 6.41], [9.26, 7.402, 14.741], [7.925, 1.194, 10.655], [7.576, 2.315, 16.431], [9.372, 2.778, 12.059], [8.776, 6.266, 9.74], [3.298, 8.597, 11.517], [2.778, 10.134, 8.426], [0.403, 9.01, 11.638], [1.266, 2.675, 8.316], [3.678, 4.028, 8.627], [6.469, 0.862, 6.93], [8.725, 5.467, 16.252], [5.403, 9.419, 12.165], [5.756, 1.12, 15.078], [7.447, 4.266, 8.19], [7.717, 10.283, 6.874], [4.834, 8.659, 7.639], [3.55, 8.438, 5.346], [6.973, 0.218, 9.808], [1.484, 5.181, 7.036], [7.299, 7.582, 7.624], [10.579, 5.211, 11.451], [7.986, 9.556, 9.334], [0.813, 5.824, 15.16], [5.354, 0.035, 6.005], [5.133, 4.919, 12.692], [2.321, 7.546, 5.968], [2.997, 0.058, 21.688], [4.056, 8.929, 19.82], [4.276, 3.564, 25.275], [6.721, 7.058, 25.323], [3.609, 1.888, 19.256], [7.041, 5.306, 23.51], [8.158, 0.058, 23.79], [11.034, -0.652, 20.506], [4.32, 5.303, 23.314], [8.545, 8.914, 19.288], [3.18, 6.984, 16.597], [9.574, 8.806, 23.314], [8.158, 3.557, 23.796], [9.528, 7.058, 25.271], [4.274, 0.059, 25.266], [2.909, 7.055, 23.792], [6.716, 0.054, 25.315], [4.555, 3.369, 14.192], [3.182, 4.84, 14.504], [6.746, 3.223, 14.034], [9.424, 8.831, 21.072], [10.692, 7.155, 20.571], [9.522, 0.06, 25.267], [10.88, 1.902, 18.443], [4.36, 5.432, 17.417], [10.822, 5.306, 24.9], [2.906, 7.142, 21.693], [2.909, 3.557, 23.797], [5.574, 8.804, 24.894], [7.04, 1.808, 23.508], [1.794, 8.807, 23.512], [2.422, 0.289, 15.23], [5.616, 7.388, 15.024], [6.72, 3.553, 25.326], [10.993, 4.659, 20.101], [9.568, 1.811, 23.314], [5.571, 5.304, 24.902], [2.906, 0.058, 23.795], [4.319, 1.814, 23.316], [1.019, 6.339, 18.808], [8.161, 7.056, 23.796], [3.752, 8.613, 17.858], [1.79, 5.305, 23.505], [7.402, 2.666, 19.161], [10.299, 7.285, 17.256], [2.458, -0.314, 17.156], [4.14, 1.735, 21.152], [9.526, 3.564, 25.272], [4.322, 8.804, 23.31], [1.789, 1.806, 23.505], [8.17, -0.178, 21.684], [5.379, 7.198, 18.003], [5.79, 6.221, 20.805], [2.921, 3.436, 21.497], [5.786, 9.477, 15.361], [0.777, 4.695, 17.558], [10.821, 8.805, 24.901], [6.722, 4.549, 20.183], [1.471, 7.054, 25.322], [1.465, 0.058, 25.324], [5.571, 1.806, 24.901], [5.125, 9.95, 17.208], [1.469, 3.554, 25.322], [8.268, 3.823, 21.586], [4.278, 7.057, 25.264], [2.294, 8.846, 20.826], [10.82, 1.807, 24.899], [9.535, 5.453, 21.155], [8.402, 5.47, 19.379], [1.729, 4.098, 15.775], [7.045, 8.805, 23.502], [9.568, 5.308, 23.314], [8.372, 1.077, 14.209], [5.656, 3.189, 21.26], [8.209, 5.928, 12.329], [6.435, 9.57, 13.346], [1.865, 8.252, 18.84], [7.18, 5.672, 14.304], [5.328, 4.358, 18.775], [10.823, -0.357, 18.039], [8.313, 7.14, 21.69], [5.905, 8.668, 21.206], [0.37, -0.081, 15.348], [9.092, 9.469, 14.473], [5.721, 0.507, 20.784], [3.608, 7.041, 14.487], [9.181, 3.414, 17.699], [3.115, 3.775, 17.29], [3.87, 5.345, 21.077], [3.183, 2.178, 15.262], [7.409, 1.743, 21.073], [3.881, 2.438, 12.494], [1.93, 3.264, 19.099], [5.377, 4.455, 15.944], [0.264, 2.87, 15.354], [2.886, 5.643, 19.129], [10.402, 1.659, 13.69], [1.277, 2.958, 12.149], [7.636, 9.248, 16.069], [5.344, 2.104, 17.653], [3.667, 9.288, 14.79], [7.694, 7.47, 17.763]]}, "run_times": ["melt and quench of 2 cells with the learned potential PET-MAD, 64 runs (174 atoms): 2,757 to 5,370 s each on 4 vCPUs (AMD EPYC, Intel Xeon).", "r²SCAN relaxation, 128 runs (174 atoms): 119 to 1,285 s each on 16 vCPUs (AMD EPYC, Intel Xeon).", "HSE06 single point, 3 runs (174 atoms): 583 to 1,109 s each on 16 vCPUs (AMD EPYC, Intel Xeon)."]}